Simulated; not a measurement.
{"material": "amorphous SiO₂/largely crystalline HfO₂ with an oxide layer of 50% Sn and 50% Ti, at 10.9×10¹⁴ cations/cm²", "family": "thinner and thicker dipole layers between amorphous silica and largely crystalline hafnia", "design": {"dopant": "Ti", "codopant": "Sn", "share": 50, "cations": 12}, "added_cations_1e14_per_cm2": {"Sn": 5.44, "Ti": 5.44}, "method": "Learned potentials made this structure. NEP89 quenched the two films, and PET-MAD relaxed them, and then, with every mass set to 25 u, melted the middle of the stack at 5000 K, held it at 3200 K for 4.5 ps, cooled it to 1400 K in 9 ps and then to 100 K, and relaxed it. r²SCAN at 500 eV (PAW, Γ point, dipole correction) then relaxed it for up to 12 steps, towards 0.12 eV/Å. Atoms tagged 0 stayed where the potentials put them, and those tagged 2 moved as one body. The undoped stacks' and crystalline oxides' values were calculated beforehand in the DFT code, with the same PAW files. A threshold shift is the vacuum step of a blank, which is the same stack with a layer of HfO₂, less this stack's. The blank's layer has as many cations as this one. What HSE06 adds to the blank is taken from a blank with eight. No cell was tested for whether bonds still join the silica to the hafnia.", "check_against_measurements": "At this dose the method failed its check. With La, Al and Y, mean shifts from the blank were 0.37 V off, where predicting no shift gives 0.29, though the three came out in the measured order. From the stack with no layer, which wasn't the check's zero, they were 0.20 V off. The measured values were interpolated or scaled from other doses, and the other elements and quantities are unchecked at this one. No measured shift was compared for Sn. Measured with Ti alone, in other stacks: about +0.25 V for 1 nm of its oxide (Maeng et al., Applied Physics Letters 96, 082905, 2010).", "limits": "There is no silicon channel, gate metal or fixed charge, and the layer was put at the interface by hand. The potentials have no explicit long-range electrostatics. PET-MAD's energies favour large dipoles more than r²SCAN's do, so it probably exaggerates differences between layers. The slab's free faces can set its gap. The melt's height is fixed by an assumed volume for each oxide, which the added thickness mostly repeats.", "note": "This is one small glass. Its step scatters from glass to glass by 0.6 to 1.2 V, depending on the layer, so only the mean of many is a prediction. A state's shares are as the DFT code divides it among the atoms, and another division would give other shares.", "zero_of_the_shifts": "The blank only adds HfO₂ to HfO₂, which should shift nothing, yet its vacuum step lies 0.41 ± 0.05 V from that of the stack with no layer, for an unknown cause. So the zero of these shifts is unsure by about that much, and those from the blank were mostly more negative than the measured ones. This layer's mean shift is negative from the blank and positive from the stack with no layer, so the calculation doesn't show which way it moves a threshold.", "threshold_shift_of_all_cells_V": {"mean": -0.137, "standard_error": 0.065, "cells": 120, "mean_from_the_stack_with_no_layer": 0.294}, "r2SCAN": {"vacuum_step_hafnia_less_silica_eV": -0.385, "slab_gap_eV": 1.106, "highest_filled_state_shares": {"O": 0.94, "Si": 0.0, "Hf": 0.05, "Sn": 0.0, "Ti": 0.0}, "lowest_empty_state_shares": {"O": 0.52, "Si": 0.02, "Hf": 0.02, "Sn": 0.42, "Ti": 0.02}, "threshold_shift_V": -0.627, "largest_force_left_eV_per_angstrom": 0.392, "dopants": {"Sn": {"effective_coordination_number": 5.07, "oxygen_bond_angstrom": 2.045, "share_of_its_oxygens_on_Si": 0.19, "share_of_its_oxygens_on_Hf": 0.48}, "Ti": {"effective_coordination_number": 4.09, "oxygen_bond_angstrom": 1.852, "share_of_its_oxygens_on_Si": 0.25, "share_of_its_oxygens_on_Hf": 0.5}}, "Si_O_Si_bridges": 43, "oxygens_on_one_Si": 10, "O_O_bonds": 0}, "structure_from_the_learned_potentials": {"cell_angstrom": [10.5, 10.5, 30.0], "elements": "O O Si O O O O O O Si Si O Si Si Si O O O Si O O O Si O O O Si Si O O Si O O O Si O Si O O Si O O O O O Si O Si O Si Si O O Si Si Si O O O O O Si O O O O Si Si O O O O Hf O O Hf Hf O O Hf O O O Hf O O O O O O O O O Hf O O O Hf Hf O O Hf O Hf O O Hf O Hf O Hf O O O Hf O Hf Hf O O O O O Hf Hf O Hf Hf Hf Hf O O O O O O Hf O O O O Hf O O Sn O Ti O O Sn Ti O Sn O O O O O O O Sn O Ti Ti O O O Ti O Ti O O O O O O Sn Sn O O", "tags": "011110111000001011111011111000010110111000100010011000110110111011010101211221211111222112112222112221111222212121111222221121121111112211222222111111111111111111111111111111111111", "positions_angstrom": [[4.499, 5.243, 7.834], [2.299, 2.604, 12.492], [6.724, 2.35, 10.634], [4.575, 8.026, 13.92], [1.176, 9.23, 10.55], [5.368, 9.921, 7.664], [2.625, 8.864, 17.579], [9.266, 0.254, 9.228], [6.878, 3.823, 9.972], [0.792, 3.009, 8.485], [7.914, 2.068, 6.21], [8.447, 5.785, 8.344], [2.76, 0.124, 5.47], [0.438, 2.083, 5.7], [6.336, 7.794, 10.214], [2.792, 8.955, 5.057], [7.295, 6.618, 10.756], [7.666, 9.776, 15.845], [5.564, 8.983, 12.929], [5.274, 7.131, 9.221], [9.74, 8.039, 9.44], [0.823, 3.657, 5.315], [2.734, 5.649, 11.162], [6.043, 1.255, 9.638], [0.285, 1.437, 11.18], [2.684, 1.188, 16.778], [1.824, 1.992, 11.108], [3.788, 9.513, 7.858], [1.086, 4.467, 7.766], [6.609, 2.054, 5.205], [2.963, 7.455, 5.887], [2.668, 6.549, 9.748], [4.731, 3.863, 5.58], [5.934, 2.352, 12.026], [4.153, 5.964, 9.24], [4.02, 1.155, 5.051], [10.424, 8.311, 10.952], [5.522, 8.391, 11.451], [3.049, 6.453, 12.543], [8.201, 5.135, 6.887], [9.337, 1.757, 5.457], [6.716, 5.608, 6.318], [2.838, 0.77, 10.882], [8.079, 3.522, 6.914], [2.84, 0.066, 7.089], [6.01, 0.874, 8.08], [4.13, 4.944, 10.567], [5.057, 2.26, 5.738], [9.622, 5.495, 6.116], [9.536, 1.562, 10.177], [5.918, 1.375, 13.31], [3.342, 8.028, 7.364], [1.396, 0.926, 5.01], [5.08, 5.308, 6.305], [2.683, 9.697, 10.753], [7.989, 9.951, 14.289], [7.493, 1.018, 7.401], [1.891, 8.068, 14.429], [7.46, 0.959, 13.808], [1.676, 6.366, 5.904], [7.196, 8.961, 9.46], [2.976, 7.875, 13.29], [9.828, 2.877, 9.222], [4.261, 6.503, 5.507], [3.576, 9.398, 9.451], [9.53, 9.592, 14.013], [0.707, 5.04, 6.254], [8.741, 9.312, 9.756], [0.707, 1.94, 7.282], [1.891, 2.791, 9.65], [5.08, 1.998, 7.351], [3.075, 9.025, 12.172], [9.119, 4.778, 23.451], [3.348, 5.309, 19.006], [7.898, 9.01, 18.612], [3.868, 2.191, 24.557], [7.368, 2.192, 24.559], [0.56, 1.711, 15.308], [5.617, 6.14, 24.932], [4.321, 1.458, 17.722], [2.1, 10.145, 21.336], [6.236, 7.605, 20.879], [8.83, 7.58, 20.679], [5.87, 3.487, 15.648], [0.364, 8.914, 23.175], [9.12, 3.336, 24.981], [3.867, 8.914, 23.172], [0.365, 7.79, 19.144], [2.037, 7.397, 20.986], [3.872, 6.192, 22.973], [4.463, 3.676, 17.079], [7.518, 3.752, 19.743], [7.362, 8.912, 23.174], [9.112, 10.026, 23.458], [7.366, 6.194, 22.973], [9.113, 0.892, 24.931], [0.759, 2.733, 18.387], [0.168, 6.489, 20.858], [5.615, 10.03, 23.461], [7.372, 3.663, 23.165], [2.117, 3.333, 24.975], [0.318, 0.973, 20.857], [5.478, 2.328, 21.273], [3.977, 6.298, 20.775], [9.142, 5.084, 21.392], [0.368, 6.194, 22.972], [5.62, 4.78, 23.45], [5.616, 0.895, 24.938], [0.364, 7.437, 24.561], [9.076, 10.27, 21.359], [3.866, 7.438, 24.561], [5.635, 10.169, 21.387], [9.112, 8.582, 24.986], [5.541, 5.09, 21.42], [9.425, 3.874, 18.898], [2.367, 4.893, 21.335], [7.316, 5.893, 20.65], [0.366, 2.19, 24.555], [2.116, 6.138, 24.928], [3.87, 3.662, 23.163], [2.116, 0.891, 24.928], [0.364, 0.943, 22.972], [9.45, 4.302, 16.804], [7.338, 2.116, 20.893], [7.362, 7.438, 24.562], [6.305, 1.945, 16.965], [2.148, 3.713, 19.653], [2.116, 10.025, 23.456], [7.331, 9.238, 20.648], [2.099, 8.948, 19.621], [8.204, 1.825, 11.015], [5.852, 5.902, 19.1], [7.141, 6.602, 14.457], [0.474, 4.996, 19.514], [3.874, 0.943, 22.974], [2.116, 8.581, 24.984], [3.911, 1.148, 20.893], [1.986, 2.182, 20.999], [7.363, 0.944, 22.975], [0.368, 3.663, 23.161], [5.613, 8.584, 24.99], [2.12, 4.777, 23.45], [9.116, 6.14, 24.93], [5.618, 3.338, 24.976], [0.743, 0.869, 17.234], [3.714, 0.037, 19.215], [8.092, 5.179, 10.063], [9.106, 1.538, 17.148], [0.728, 0.04, 19.124], [9.441, 2.796, 15.412], [5.507, 6.491, 15.103], [5.097, 2.13, 14.444], [0.006, 8.287, 15.14], [7.804, 3.745, 14.846], [9.256, 7.319, 16.604], [6.5, 5.344, 16.535], [4.833, 4.988, 14.576], [9.133, 9.286, 11.357], [9.507, 2.392, 20.44], [7.167, 0.73, 19.489], [7.411, 0.299, 17.497], [8.592, 5.941, 18.793], [9.175, 7.651, 18.457], [10.45, 5.356, 12.63], [4.01, 7.976, 19.53], [4.609, 7.051, 16.779], [7.054, 8.915, 13.469], [4.836, 5.411, 17.819], [0.154, 9.531, 16.668], [4.305, 8.652, 17.844], [9.984, 6.393, 14.358], [0.003, 3.892, 13.909], [1.395, 4.853, 11.557], [5.406, 10.094, 17.384], [5.114, 0.019, 12.958], [9.166, 4.853, 11.501], [2.054, 3.149, 14.414], [8.467, 5.704, 15.646], [3.823, 2.562, 19.314], [0.238, 7.152, 11.975]]}, "structure_after_r2SCAN": {"cell_angstrom": [10.5, 10.5, 30.0], "elements": "O O Si O O O O O O Si Si O Si Si Si O O O Si O O O Si O O O Si Si O O Si O O O Si O Si O O Si O O O O O Si O Si O Si Si O O Si Si Si O O O O O Si O O O O Si Si O O O O Hf O O Hf Hf O O Hf O O O Hf O O O O O O O O O Hf O O O Hf Hf O O Hf O Hf O O Hf O Hf O Hf O O O Hf O Hf Hf O O O O O Hf Hf O Hf Hf Hf Hf O O O O O O Hf O O O O Hf O O Sn O Ti O O Sn Ti O Sn O O O O O O O Sn O Ti Ti O O O Ti O Ti O O O O O O Sn Sn O O", "tags": "011110111000001011111011111000010110111000100010011000110110111011010101211221211111222112112222112221111222212121111222221121121111112211222222111111111111111111111111111111111111", "positions_angstrom": [[4.499, 5.243, 7.834], [2.614, 2.511, 12.511], [6.798, 2.394, 10.61], [4.772, 8.198, 13.749], [1.222, 9.41, 10.56], [5.368, 9.921, 7.664], [3.009, 9.385, 17.201], [9.392, 0.313, 9.284], [7.042, 3.857, 9.958], [0.792, 3.009, 8.485], [7.914, 2.068, 6.21], [8.447, 5.785, 8.344], [2.76, 0.124, 5.47], [0.438, 2.083, 5.7], [6.484, 7.85, 10.111], [2.792, 8.955, 5.057], [7.395, 6.672, 10.746], [7.949, 10.014, 15.709], [5.674, 9.224, 12.751], [5.392, 7.159, 9.17], [9.976, 8.132, 9.217], [0.823, 3.657, 5.315], [2.92, 5.696, 11.184], [6.104, 1.287, 9.637], [0.365, 1.6, 11.289], [2.908, 1.885, 16.156], [1.925, 2.076, 11.091], [3.788, 9.513, 7.858], [1.086, 4.467, 7.766], [6.609, 2.054, 5.205], [2.963, 7.455, 5.887], [2.792, 6.573, 9.768], [4.731, 3.863, 5.58], [5.944, 2.521, 11.962], [4.268, 6.0, 9.235], [4.02, 1.155, 5.051], [10.581, 8.31, 10.766], [5.707, 8.636, 11.274], [3.18, 6.555, 12.55], [8.201, 5.135, 6.887], [9.337, 1.757, 5.457], [6.716, 5.608, 6.318], [2.914, 0.865, 10.74], [8.079, 3.522, 6.914], [2.84, 0.066, 7.089], [6.01, 0.874, 8.08], [4.324, 5.024, 10.592], [5.057, 2.26, 5.738], [9.622, 5.495, 6.116], [9.607, 1.608, 10.252], [5.87, 1.572, 13.258], [3.342, 8.028, 7.364], [1.396, 0.926, 5.01], [5.08, 5.308, 6.305], [2.751, 9.793, 10.693], [8.113, 10.238, 14.145], [7.493, 1.018, 7.401], [2.06, 8.313, 14.328], [7.406, 1.232, 13.8], [1.676, 6.366, 5.904], [7.372, 8.926, 9.259], [3.148, 8.012, 13.216], [9.857, 2.904, 9.268], [4.261, 6.503, 5.507], [3.624, 9.382, 9.436], [9.66, 9.89, 13.794], [0.707, 5.04, 6.254], [8.89, 9.309, 9.626], [0.707, 1.94, 7.282], [1.918, 2.866, 9.646], [5.08, 1.998, 7.351], [3.222, 9.125, 12.072], [9.573, 5.263, 23.159], [3.845, 5.776, 18.78], [8.274, 9.416, 18.385], [4.322, 2.676, 24.265], [7.822, 2.677, 24.267], [0.663, 1.69, 15.02], [6.071, 6.625, 24.64], [4.627, 1.93, 17.346], [2.551, 10.637, 21.036], [6.602, 8.028, 20.603], [9.284, 8.024, 20.373], [6.239, 3.791, 15.315], [0.818, 9.399, 22.883], [9.574, 3.821, 24.689], [4.321, 9.399, 22.88], [0.866, 8.197, 18.906], [2.609, 7.918, 20.709], [4.326, 6.677, 22.681], [4.755, 4.065, 16.639], [7.914, 4.212, 19.564], [7.816, 9.398, 22.882], [9.566, 10.511, 23.166], [7.82, 6.679, 22.681], [9.567, 1.377, 24.639], [1.141, 3.063, 18.11], [0.79, 6.881, 20.577], [6.069, 10.515, 23.169], [7.826, 4.148, 22.873], [2.571, 3.818, 24.683], [0.762, 1.442, 20.616], [5.893, 2.826, 20.985], [4.52, 6.866, 20.512], [9.666, 5.512, 21.012], [0.822, 6.679, 22.68], [6.074, 5.265, 23.158], [6.07, 1.38, 24.646], [0.818, 7.922, 24.269], [9.504, 10.748, 21.066], [4.32, 7.923, 24.269], [6.057, 10.645, 21.077], [9.566, 9.067, 24.694], [5.969, 5.562, 21.113], [9.826, 4.365, 18.831], [2.695, 5.43, 21.033], [7.76, 6.331, 20.383], [0.82, 2.676, 24.263], [2.569, 6.623, 24.636], [4.324, 4.147, 22.871], [2.57, 1.376, 24.636], [0.818, 1.428, 22.68], [9.752, 4.634, 16.693], [7.742, 2.518, 20.678], [7.816, 7.923, 24.27], [6.638, 2.33, 16.722], [2.605, 4.194, 19.387], [2.569, 10.51, 23.164], [7.741, 9.668, 20.419], [2.581, 9.439, 19.341], [8.248, 1.822, 11.069], [6.348, 6.367, 18.754], [7.538, 7.028, 14.357], [0.985, 5.45, 19.136], [4.327, 1.428, 22.682], [2.569, 9.066, 24.692], [4.372, 1.642, 20.601], [2.452, 2.671, 20.692], [7.817, 1.429, 22.683], [0.822, 4.148, 22.869], [6.067, 9.07, 24.698], [2.573, 5.262, 23.158], [9.57, 6.625, 24.638], [6.072, 3.823, 24.684], [0.951, 1.187, 17.083], [3.953, 0.637, 18.854], [8.231, 5.222, 10.095], [9.399, 1.836, 16.941], [1.08, 0.396, 18.906], [9.796, 3.133, 15.364], [5.869, 6.762, 14.79], [5.018, 2.379, 14.376], [0.179, 8.641, 14.977], [8.249, 4.057, 14.586], [9.625, 7.644, 16.413], [6.856, 5.555, 16.265], [5.372, 5.236, 14.114], [9.209, 9.11, 11.232], [9.921, 2.845, 20.244], [7.556, 1.154, 19.234], [7.695, 0.642, 17.295], [9.008, 6.378, 18.537], [9.625, 8.1, 18.328], [10.73, 5.506, 12.587], [4.482, 8.491, 19.111], [4.958, 7.314, 16.432], [7.161, 9.25, 13.29], [5.274, 5.762, 17.58], [0.436, 9.844, 16.522], [4.664, 8.987, 17.38], [10.238, 6.593, 14.138], [0.774, 4.105, 14.144], [1.664, 4.787, 11.6], [5.667, 10.532, 17.057], [5.09, 0.21, 12.893], [9.393, 4.931, 11.533], [2.285, 2.713, 14.384], [8.798, 6.031, 15.551], [4.294, 3.065, 18.934], [0.546, 7.12, 11.69]]}, "run_times": ["melt and quench of 2 cells with the learned potential PET-MAD, 64 runs (180 atoms): 2,502 to 6,397 s each on 4 vCPUs (AMD EPYC, Intel Xeon).", "r²SCAN relaxation, 127 runs (180 atoms): 124 to 801 s each on 16 vCPUs (AMD EPYC, Intel Xeon).", "HSE06 single point, 4 runs (180 atoms): 538 to 1,555 s each on 16 vCPUs (AMD EPYC, Intel Xeon)."]}